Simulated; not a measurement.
{"formula": "DyBi2O4I", "space_group": "P4/mmm", "property": "electric field gradients and quadrupole couplings", "method": {"name": "r²SCAN", "program": "our DFT code", "known_error": "In our tests on 74 crystals, 83 quadrupole couplings of various elements lay typically 10% from the measured ones, and within 25% four times in five, though small ones can be far off."}, "notes": ["The gradients are for atoms at rest. Vzz is the tensor's principal value of largest size. A coupling is the size of eQVzz/h, for the isotope's tabulated quadrupole moment Q (Stone, IAEA, INDC(NDS)-0833, 2021, and for Bi arXiv:2503.19488). The gradients are calculated with harder PAW data than usual, which can change the gradients at elements other than Bi by about a tenth.", "Spin–orbit coupling is left out, which can move the gradients at and beside Bi and I. In our tests it moved some heavy elements' by next to nothing, and Bi's in Bi₂Se₃ by over half.", "Any hyperfine field from the 4f moments of Dy is left out.", "The remaining notes are on the crystal's structure and ground state.", "Dy is calculated as trivalent, with its 4f electrons held in the core, so their moment and levels are left out. Its PAW file is pslibrary's, regenerated with an added f projector that was set by agreement with VASP.", "The gap in r²SCAN is typically 20 to 30% too narrow, by our tests.", "With spin–orbit coupling a gap in r²SCAN is usually too narrow, so it needn't be nearer the real one than the gap without.", "The ground state's values with spin–orbit coupling are our DFT code's without it, plus the changes that VASP finds in r²SCAN, since our DFT code can't add it with our PAW files that hold 4f electrons in the core."], "caution": "Some of these results are doubtful; see the notes after them.", "structure": {"cell": {"a": 3.907, "c": 9.677}, "sites": [["Dy", "1a", 0, 0, 0], ["Bi", "2h", 0.5, 0.5, 0.2543], ["O", "4i", 0, 0.5, 0.1414], ["I", "1b", 0, 0, 0.5]], "relaxed_in": "r²SCAN", "starting_structure": "a measured one from the Crystallography Open Database"}, "values": {"sites": {"Dy": {"Vzz_1e21_V_per_m2": null}, "Bi": {"Vzz_1e21_V_per_m2": -20.8, "asymmetry": 0.0, "Vzz_axis": "along c", "isotope": "209Bi", "quadrupole_coupling_size_MHz": 213, "highest_NQR_line_MHz": 35.4}, "O": {"Vzz_1e21_V_per_m2": 6.59, "asymmetry": 0.82, "isotope": "17O", "quadrupole_coupling_size_MHz": 4.08, "highest_NQR_line_MHz": 1.11}, "I": {"Vzz_1e21_V_per_m2": 14.1, "asymmetry": 0.0, "isotope": "127I", "quadrupole_coupling_size_MHz": 234, "highest_NQR_line_MHz": 70.2}}}, "ground_state": {"method": "r²SCAN", "program": "our DFT code", "energy_above_hull_meV_per_atom": 0, "magnetic_order_without_4f_moments": "none"}, "notes_on_the_results": {"notes": ["In 10²¹ V/m², Vzz comes out as −2.77 (asymmetry 0.00) at Dy. That isn't given as a value, since the 4f electrons are frozen as a round shell, which leaves out their own gradient.", "By Löwdin's projections, Bi's p orbital along the axis of Vzz holds 0.68 electrons, and the two across it 0.55 each on average. These counts move charge from anions to cations, so they compare only between sites with like neighbours, and to about 0.03 electron. In our tests an imbalance of under 0.2 electron followed the gradient poorly.", "Where the asymmetry is near 1, Vzz's sign and axis say little.", "The remaining notes are on the crystal's structure and ground state.", "The ground state's band edges weren't searched for again with spin–orbit coupling, so its gap with that may be too wide."]}, "run_times": {"this_property": ["Our DFT code, r²SCAN single point with electric field gradients (8 atoms, 256 k-points, 800 eV cutoff): 13 s on 4 vCPUs (AMD EPYC).", "Our DFT code, r²SCAN single point (8 atoms, 256 k-points): 8 s on 4 vCPUs (AMD EPYC).", "Together these used 84 vCPU-seconds."]}}